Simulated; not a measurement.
{"formula": "NaMnVO4", "space_group": "Cmcm", "property": "effective masses", "method": {"name": "r²SCAN+U without spin–orbit coupling or phonons, as the bare bands' conductivity masses, averaged over each edge's carriers at 300 K", "program": "The DFT code and BoltzTraP2 26.3.1"}, "notes": ["A carrier's mass is the harmonic mean over directions.", "The distance to the next band is the least at one k-point, among the states within 0.1 eV of the edge.", "The moments are held in their order, which a real crystal may have lost at 300 K. Another order, even of nearly the same energy, can halve or double a heavy mass.", "Values are capped at 50 mₑ. A heavier mass is only rough, and the interpolation's noise can make it far too light.", "These masses can depend strongly on the U, and with the same U two codes differed by a quarter in one of our tests. Real carriers in such a crystal may hop as small polarons, which are left out.", "The remaining notes are on the crystal's structure and ground state.", "In our tests on oxides of divalent Mn or Ni, the gap in r²SCAN with a U was mostly too narrow, by up to 1.8 eV.", "r²SCAN+U can choose the wrong magnetic order, or give one to a crystal that really has none."], "caution": "Some of these results are doubtful; see the notes after them.", "values": {"electron_mass_mₑ": 8.7, "electron_masses_by_direction_mₑ": {"along b": 7.3, "along a": 8.9, "along c": 10}, "electron_density_of_states_mass_mₑ": 11, "effective_density_of_conduction_states_at_300_K_per_cm3": 9.6e+20, "distance_to_the_next_conduction_band_of_its_spin_eV": 0.0, "hole_mass_mₑ": 26, "hole_masses_by_direction_mₑ": {"along c": 13, "along b": 43, "along a": "over 50"}, "hole_density_of_states_mass_mₑ": 32, "effective_density_of_valence_states_at_300_K_per_cm3": 4.6e+21, "distance_to_the_next_valence_band_of_its_spin_eV": 0.0}, "structure": {"cell": {"a": 5.702, "b": 8.891, "c": 6.876}, "sites": [["Na", "4c", 0, 0.3164, 0.25], ["Mn", "4a", 0, 0, 0], ["V", "4c", 0, 0.6544, 0.25], ["O", "8f", 0, 0.2311, 0.5545], ["O", "8g", 0.2512, 0.0398, 0.25]], "relaxed_in": "r²SCAN+U (U = 1.7 eV on Mn and 1 eV on V)", "starting_structure": "a calculated one from the Open Quantum Materials Database"}, "ground_state": {"method": "r²SCAN+U", "program": "dft", "energy_above_hull_meV_per_atom": 0, "magnetic_order": "antiferromagnetic"}, "notes_on_the_results": {"notes": ["Holes: 12.9 mₑ along c, 42.9 along b and 61 along a, with a harmonic mean of 25.5. Their density-of-states mass, with all bands and valleys, is 32.4 mₑ. Two bands of one spin meet at the edge, to within 5 meV.", "The magnetic cell is twice as large as the crystal's primitive cell. That folds the bands, so the next band can be the same one, brought from another wavevector."], "on_the_method": {"known_error": "We have no test on magnets or on bands as narrow as its electrons' and holes', whose masses depend strongly on the functional and the U, and whose real carriers often hop as small polarons."}}, "run_times": {"this_property": ["r²SCAN+U single point with band energies, 6 runs (28 atoms, 120 k-points, spin-polarised): from 22 s (bands at 2 k-points) to 2.4 min (bands at 320 k-points) on 16 vCPUs, summing to 7.8 min.", "BoltzTraP2, band interpolation and Boltzmann transport (28 atoms, 24 bands, 412 irreducible k-points): 7 s on 4 vCPUs (AMD EPYC).", "Together these used 2.1 vCPU-hours."]}}